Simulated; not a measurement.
{"series": "surface segregation, as the crystal changes (dopant: Te; face: (001)-2×1; cover: none)", "what_changes": "the crystal", "about": "These values are gathered from the members' own records, and the series may have further members that aren't given here. A pair of members is compared in the methods that have both. The methods disagree on it if two put it in opposite orders, each by more than any stated margin, and it's otherwise too close to tell if one is within that margin. Signs are counted likewise. A percentage is null where the mean size is within the margin. Agreement between methods doesn't show that they're right.", "quantities": [{"quantity": "the segregation energy from a deep layer to the lowest site in the outermost layer of the atoms that it replaces, with any cover left in place, in eV", "methods_and_checks": ["Plane-wave PAW DFT on slabs in the DFT code, with no zero-point terms. The structures were relaxed with r²SCAN+rVV10, and any other method is a single point on those. This sort of step missed our check against measurements. Against 6 measured segregation enthalpies on Si(001) and Ge(001), r²SCAN+rVV10 was off by 0.29 eV on average (53% of their mean size), and too low in 4. On the same structures the error was 0.30 eV (53%) in HSE06-D3(BJ), 0.26 eV (47%) in rev-vdW-DF2, 0.28 eV (51%) in RPBE. Of 9 differences over 0.3 eV between those cases, r²SCAN+rVV10 had the right sign in 8, and was off by 0.39 eV (72%) on average. The references are all one laboratory's, from growth that may not have reached equilibrium, and no compound was checked. RPBE has no dispersion term, so can put a state that dispersion binds, as it does a large adsorbed molecule, far too high. The methods' agreement is therefore also counted without it. "], "members": [{"member": "Ge, in a cell of four dimers", "note": "Its own record lists a doubt.", "r²SCAN+rVV10": -3.27, "HSE06-D3(BJ)": -3.4, "rev-vdW-DF2": -2.79, "RPBE": -2.93}, {"member": "Si", "note": "Its own record lists a doubt. On a finer k-mesh, r²SCAN+rVV10 gives -3.34 eV. The program warned of one of its states in HSE06-D3(BJ).", "r²SCAN+rVV10": -3.42, "HSE06-D3(BJ)": -3.53, "rev-vdW-DF2": -3.2, "RPBE": -3.28}], "agreement": {"margin": 0.03, "all methods but RPBE": {"on_each_member's_sign": {"agree": 2, "disagree": 0}, "on_each_pair's_order": {"agree": 1, "disagree": 0}}, "all methods": {"on_each_member's_sign": {"agree": 2, "disagree": 0}, "on_each_pair's_order": {"agree": 1, "disagree": 0}}, "HSE06-D3(BJ) against r²SCAN+rVV10": {"on_each_member's_sign": {"agree": 2, "disagree": 0}, "on_each_pair's_order": {"agree": 1, "disagree": 0}, "mean_difference": -0.12, "mean_absolute_difference_as_percent_of_the_mean_size": 3.6, "mean_absolute_difference_in_changes_between_members_as_percent_of_their_mean_size": 13.3}, "rev-vdW-DF2 against r²SCAN+rVV10": {"on_each_member's_sign": {"agree": 2, "disagree": 0}, "on_each_pair's_order": {"agree": 1, "disagree": 0}, "mean_difference": 0.35, "mean_absolute_difference_as_percent_of_the_mean_size": 10.5, "mean_absolute_difference_in_changes_between_members_as_percent_of_their_mean_size": 173.3}, "RPBE against r²SCAN+rVV10": {"on_each_member's_sign": {"agree": 2, "disagree": 0}, "on_each_pair's_order": {"agree": 1, "disagree": 0}, "mean_difference": 0.24, "mean_absolute_difference_as_percent_of_the_mean_size": 7.2, "mean_absolute_difference_in_changes_between_members_as_percent_of_their_mean_size": 133.3}}}, {"quantity": "the segregation energy from a deep layer to the lowest site in the second outermost layer of the atoms that it replaces, with any cover left in place, in eV", "methods_and_checks": ["Plane-wave PAW DFT on slabs in the DFT code, with no zero-point terms. The structures were relaxed with r²SCAN+rVV10, and any other method is a single point on those. This sort of step missed our check against measurements. Against 6 measured segregation enthalpies on Si(001) and Ge(001), r²SCAN+rVV10 was off by 0.29 eV on average (53% of their mean size), and too low in 4. On the same structures the error was 0.30 eV (53%) in HSE06-D3(BJ), 0.26 eV (47%) in rev-vdW-DF2, 0.28 eV (51%) in RPBE. Of 9 differences over 0.3 eV between those cases, r²SCAN+rVV10 had the right sign in 8, and was off by 0.39 eV (72%) on average. The references are all one laboratory's, from growth that may not have reached equilibrium, and no compound was checked. RPBE has no dispersion term, so can put a state that dispersion binds, as it does a large adsorbed molecule, far too high. The methods' agreement is therefore also counted without it. "], "members": [{"member": "Ge, in a cell of four dimers", "note": "Its own record lists a doubt.", "r²SCAN+rVV10": -1.69, "HSE06-D3(BJ)": -1.85, "rev-vdW-DF2": -1.48, "RPBE": -1.6}, {"member": "Si", "note": "Its own record lists a doubt. On a finer k-mesh, r²SCAN+rVV10 gives -1.33 eV. The program warned of one of its states in HSE06-D3(BJ).", "r²SCAN+rVV10": -1.41, "HSE06-D3(BJ)": -1.55, "rev-vdW-DF2": -1.17, "RPBE": -1.23}], "agreement": {"margin": 0.03, "all methods but RPBE": {"on_each_member's_sign": {"agree": 2, "disagree": 0}, "on_each_pair's_order": {"agree": 1, "disagree": 0}}, "all methods": {"on_each_member's_sign": {"agree": 2, "disagree": 0}, "on_each_pair's_order": {"agree": 1, "disagree": 0}}, "HSE06-D3(BJ) against r²SCAN+rVV10": {"on_each_member's_sign": {"agree": 2, "disagree": 0}, "on_each_pair's_order": {"agree": 1, "disagree": 0}, "mean_difference": -0.15, "mean_absolute_difference_as_percent_of_the_mean_size": 9.7, "mean_absolute_difference_in_changes_between_members_as_percent_of_their_mean_size": 7.1}, "rev-vdW-DF2 against r²SCAN+rVV10": {"on_each_member's_sign": {"agree": 2, "disagree": 0}, "on_each_pair's_order": {"agree": 1, "disagree": 0}, "mean_difference": 0.225, "mean_absolute_difference_as_percent_of_the_mean_size": 14.5, "mean_absolute_difference_in_changes_between_members_as_percent_of_their_mean_size": 10.7}, "RPBE against r²SCAN+rVV10": {"on_each_member's_sign": {"agree": 2, "disagree": 0}, "on_each_pair's_order": {"agree": 1, "disagree": 0}, "mean_difference": 0.135, "mean_absolute_difference_as_percent_of_the_mean_size": 8.7, "mean_absolute_difference_in_changes_between_members_as_percent_of_their_mean_size": 32.1}}}]}